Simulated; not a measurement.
{"formula": "PtP2O6", "space_group": "Pmna", "property": "point defect", "of": {"defect": "Cl on O's site", "site": ["O", "8i", 0.114, 0.264, 0.8277]}, "method": {"name": "DD-RSH-CAM supercell at one k-point, with the atoms held where r²SCAN left them after a search in PBEsol, and corrected for its size", "program": "VASP 6.6.1, with our DFT code for the band gap and the permittivities, and pydefect 0.10.1 for the correction", "known_error": "Seventeen donors' levels were 0.19 eV from measured ones on average, but the six deeper than 0.1 eV were 0.4 off and the worst 1.7."}, "notes": ["Only the nearest neighbours are listed, so longer bonds may be left out.", "The remaining notes are on the crystal's structure and ground state.", "In our tests on compounds of Rh, Ir, Pd, Pt or Au with oxygen or a halogen, the gap in r²SCAN was typically 30 to 50% narrower than HSE06's, which may itself be too wide.", "With spin–orbit coupling a gap in r²SCAN is usually too narrow, so it needn't be nearer the real one than the gap without."], "caution": "Some of these results are doubtful; see the notes after them.", "structure": {"cell": {"a": 12.47, "b": 4.584, "c": 4.286}, "sites": [["Pt", "2a", 0, 0, 0], ["P", "4f", 0.1723, 0.5, 0], ["O", "4g", 0.25, 0.3531, 0.25], ["O", "8i", 0.114, 0.264, 0.8277]], "relaxed_in": "r²SCAN", "starting_structure": "a guess, made by putting other elements into another crystal's structure, and relaxing or resizing it with learned potentials"}, "values": {"host_band_gap_eV": 7.16, "stable_charges": [1, 0, -1], "transition_levels": [{"charges": "+1/0", "above_valence_band_eV": 4.05, "below_conduction_band_eV": 3.11}, {"charges": "0/-1", "above_valence_band_eV": 4.14, "below_conduction_band_eV": 3.02}]}, "ground_state": {"method": "r²SCAN", "program": "our DFT code", "energy_above_hull_meV_per_atom": 0, "magnetic_order": "none"}, "notes_on_the_results": {"notes": ["Charges from +1 to −1 were calculated, in a supercell of 90 atoms whose images lie 9.7 Å apart. There, at one mean-value k-point, away from Γ, VASP relaxed 14 defect structures with PBEsol, and then, with r²SCAN, the best at each charge that the defect held. A relaxation stops, often at its first step in the second functional, once it is predicted to gain under 4 meV more in the first or 8 meV in the second, and that gain is counted. One that runs out of steps may have up to 50 meV left. The size correction (after Kumagai and Oba) uses a static permittivity of 4.2 to 5.4 by axis. Of two sites it is on the one that is lowest at a charge of +1, by 1.26 eV in PBEsol. Its other charges were started only there, and on another site its levels may differ.", "VASP then ran DD-RSH-CAM on three of the defect's structures and on the perfect cell, with the atoms held. Those are the states that were stable in r²SCAN or might become so, and the hybrid hasn't tested any other charge. The valence-band top is the perfect cell's highest level, moved by r²SCAN's step from its k-point to the true top, and the gap of 7.2 eV is DD-RSH-CAM's by our DFT code. These values leave out spin–orbit coupling, which narrows the ground state's gap by 0.22 eV. DD-RSH-CAM's share of exact exchange falls from 100% at short range to 33% at long range, which is the inverse of the crystal's electronic permittivity, and is half way between at 0.4 Å. Where a band edge is made of d levels whose shell isn't full, DD-RSH-CAM's gap can be far too wide: by 1 to 3 eV in the monoxides from MnO to NiO (Liu et al., 2020, J. Phys.: Condens. Matter 32, 015502). In our tests it is 0.7 eV too wide in TiO₂, whose shell is empty, and in LiCoO₂, whose cobalt has no moment, it is 6.5 eV where HSE06 gives 4.2.", "As the Fermi level rises through the gap, the defect's charge goes from +1 to 0, then −1. (+1/0) lies 4.05 eV above the valence-band top and 3.11 eV below the conduction-band bottom. (0/−1) lies 4.14 eV above the valence-band top and 3.02 eV below the conduction-band bottom.", "Counting from the valence-band top, the study from r²SCAN's energies, in HSE06's gap of 4.4 eV, has (+1/0) at 2.20 eV; (0/−1) at 2.47 eV. That puts (+1/0) 2.19 eV and (0/−1) 1.92 eV below HSE06's conduction-band bottom.", "At a charge of +1, it has 1 P at 2.04 Å and 1 Pt at 2.23 Å, where O had 1 P at 1.50 Å and 1 Pt at 2.01 Å, and lies 0.5 Å off the site. At a charge of 0, with one unpaired electron and 67% of the atoms' spin on one P and one Cl, it has 1 Pt at 2.21 Å and 1 P at 2.50 Å, where O had 1 P at 1.50 Å and 1 Pt at 2.01 Å, and lies 1.1 Å off the site. At a charge of −1, it has 1 Pt at 2.22 Å, where O had 1 P at 1.50 Å and 1 Pt at 2.01 Å (of which 1 P is now 2.77 Å away), and lies 1.2 Å off the site.", "At a charge of 0, DD-RSH-CAM leaves a force of 2.0 eV/Å, net of any in the perfect cell, on an atom, so that state might gain up to some tenths of an eV by relaxing.", "The charge 0 is stable by only 0.04 eV, which is within this method's error, so it may not be stable at all."]}, "run_times": {"this_property": ["Our DFT code, r²SCAN DFPT permittivity and Born charges with their ground state (18 atoms, 40 k-points, further k-points of its own for the field's response): 14 s on 16 vCPUs (AMD EPYC).", "Our DFT code, RPA@r²SCAN dielectric matrix at one q-point with its ground state (18 atoms, 4 k-points, 1,022 empty bands, 150 eV screening cutoff): 38 s on 16 vCPUs (Intel Xeon).", "Our DFT code, DD-RSH-CAM single point (18 atoms, 36 k-points): 43 s on 16 vCPUs (AMD EPYC).", "Our DFT code, DD-RSH-CAM's screened stand-in single point with band energies (18 atoms, 36 k-points, bands at 6 k-points): 91 s on 16 vCPUs (Intel Xeon).", "Our DFT code, r²SCAN single point (18 atoms, 40 k-points): 14 s on 4 vCPUs (Intel Xeon).", "Our DFT code, HSE06 single point with band energies (18 atoms, 36 k-points, bands at 6 k-points): 83 s on 16 vCPUs (AMD EPYC).", "Our DFT code, r²SCAN single point with band energies (18 atoms, 96 k-points, bands at 4 k-points): 17 s on 4 vCPUs (Intel Xeon).", "Our DFT code, r²SCAN DFPT Γ-point phonons, permittivity and Born charges with their ground state (18 atoms, 40 k-points, further k-points of its own for the field's response): 38 s on 16 vCPUs (AMD EPYC).", "pydefect, finite-size charge corrections, 15 runs: 2 to 4 s each on 4 vCPUs (AMD EPYC), summing to 38 s.", "Its runs, timed or not, include those on the perfect crystal, and the semilocal search for the defect's structures."]}}